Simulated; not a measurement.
{"formula": "Sr2CoO2Cl2", "space_group": "I4/mmm", "property": "Bader charges", "method": {"name": "r²SCAN+U (U = 2.3 eV on Co), with Bader's analysis of the density", "program": "our DFT code", "known_error": "In our tests on over 100 crystals, our DFT code's and VASP's mean charges of an element differed by 0.01 e in the median, and by about 0.3 e at most, in perchlorates, where our DFT code's match a calculation with all the electrons."}, "notes": ["A Bader charge is not an oxidation state: in a salt it's usually smaller, and in an alloy it also counts how the atoms share the space.", "Our own script averages the atoms' charges, and gives any maximum of the density on a bond between two like atoms of a non-metal or metalloid to those atoms.", "The remaining notes are on the crystal's structure and ground state.", "In our tests on oxides, the gap in r²SCAN with a U missed measured ones by 0.5 eV on average, and was about as often too wide as too narrow.", "r²SCAN+U can choose the wrong magnetic order, or give one to a crystal that really has none."], "structure": {"cell": {"a": 4.057, "c": 15.214}, "sites": [["Sr", "4e", 0, 0, 0.3927], ["Co", "2a", 0, 0, 0], ["O", "4c", 0, 0.5, 0], ["Cl", "4e", 0, 0, 0.1799]], "relaxed_in": "r²SCAN+U (U = 2.3 eV on Co)", "starting_structure": "a calculated one from the Materials Project"}, "values": {"mean_charges_e": {"Sr": 1.6, "Co": 1.27, "O": -1.42, "Cl": -0.82}, "mean_basin_volumes_Å3": {"Sr": 16.8, "Co": 9.7, "O": 13.0, "Cl": 28.0}}, "ground_state": {"method": "r²SCAN+U", "program": "our DFT code", "energy_above_hull_meV_per_atom": 0, "magnetic_order": "antiferromagnetic"}, "run_times": {"this_property": ["Our DFT code, r²SCAN+U single point with Bader charges (14 atoms, 160 k-points, spin-polarised): 20 s on 16 vCPUs (AMD EPYC)."]}}